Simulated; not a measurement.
{"formula": "CrPdAl2", "space_group": "P4/mmm", "property": "orbital make-up of the electronic states", "method": {"name": "r²SCAN, with Löwdin's projections of the states", "program": "our DFT code", "known_error": "In our tests on 61 crystals, our DFT code and VASP agreed within 0.05 eV on a centre and 1 point on a share nine times in ten, but another choice of orbitals often changes a share by 10 to 60% of itself, and typically moves a centre by 0.1 eV, or by 0.3 for an early metal's d and 0.7 for a metal's p."}, "notes": ["Our DFT code projects the states on free atoms' orbitals, made orthogonal by Löwdin's method, and our own script averages over energy, so counts and shares are approximate.", "A shell's centre is the mean energy of the middle 80% of its filled states, over all its element's atoms, and its marks are the means around their 10% and 90% points. Its count includes its share of the bonds, so a formally empty shell has one too.", "Energies are from the Fermi level, and states are counted down to −12 eV, or −17 for Cr 3d and Al 3p. A shell may have gaps between its marks, so its centre is a mean and needn't be a level. Weight in a distant band can pull a mark far out, and the centre too.", "Densities of states are of both spins, and are converged to about 5%, except beside narrow peaks and in dips. Those at the Fermi level are averaged over about 0.1 eV, so beside a steep edge they take in its tail.", "The rest of the states lies in shells that aren't named, such as most elements' outer s, or in no orbital, as between the atoms. Most metals' empty p shells aren't projected on, so their neighbours' counts and shares take in part of that weight.", "The remaining notes are on the crystal's structure and ground state.", "r²SCAN puts the magnetic metals Cr, Fe and Co too low in energy beside many of their compounds, so one that has been made can seem unstable, most of all where that element is among its competing phases.", "r²SCAN can give a metal moments that are too large, or that the real one lacks, and can choose the wrong order."], "values": {"filled_shells": {"Cr 3d": {"electrons_per_atom": 5.2, "centre_eV": -2.32, "lower_mark_eV": -4.7, "upper_mark_eV": -0.7}, "Pd 4d": {"electrons_per_atom": 9.3, "centre_eV": -4.1, "lower_mark_eV": -5.9, "upper_mark_eV": -2.1}, "Al 3p": {"electrons_per_atom": 2.2, "centre_eV": -3.99, "lower_mark_eV": -7.7, "upper_mark_eV": -0.9}}, "states_at_the_fermi_level_per_eV_per_atom": 0.28, "mean_states_per_eV_per_atom_in_ranges_from_the_fermi_level": {"−1.5 to 0 eV": 0.44, "−0.3 to 0 eV": 0.33, "0 to 0.3 eV": 0.24, "0 to 1.5 eV": 0.48}, "shares_at_the_fermi_level_percent": {"Cr 3d": 39, "Al 3p": 33, "Pd 4d": 16, "the rest": 12}, "states_at_the_fermi_level_per_eV_per_atom_of_its_element": {"Cr 3d": 0.44, "Pd 4d": 0.18, "Al 3p": 0.19}}, "structure": {"cell": {"a": 4.372, "c": 3.004}, "sites": [["Cr", "1a", 0, 0, 0], ["Pd", "1c", 0.5, 0.5, 0], ["Al", "2e", 0, 0.5, 0.5]], "relaxed_in": "r²SCAN", "starting_structure": "a calculated one from the Alexandria database"}, "ground_state": {"method": "r²SCAN", "program": "our DFT code", "energy_above_hull_meV_per_atom": 77, "magnetic_order": "antiferromagnetic"}, "notes_on_the_results": {"notes": ["Within 1.5 eV of the Fermi level the density of states, per eV and atom and averaged over about 0.1 eV, is highest (0.76) at +1.00 eV. Within 1.5 eV of the Fermi level it is lowest (0.23) at +0.15 eV."]}, "run_times": {"this_property": ["Our DFT code, r²SCAN single point with density of states (8 atoms, 384 k-points, 2,475-point k-mesh for the density of states, spin-polarised): 19 s on 16 vCPUs (AMD EPYC)."]}}